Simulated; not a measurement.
{"formula": "GdYSe2F2", "space_group": "P4mm", "property": "band gap", "method": {"name": "HSE06, without phonons or spin–orbit coupling", "program": "dft", "known_error": "In our tests on 150 semiconductors to which it gave 1 to 4 eV, HSE06 missed the measured gap by 0.3 eV on average, and was up to about 1 eV too narrow in ionic ones."}, "notes": ["Whether the gap is direct is judged in the zone of the magnetic cell, which is twice as large as the crystal's primitive cell and folds its bands.", "HSE06 with spin–orbit coupling isn't set up here for magnets.", "The remaining notes are on the crystal's structure and ground state.", "r²SCAN can choose the wrong magnetic order, or give one to a crystal that really has none."], "values": {"band_gap_eV": 1.83, "gap_type": "direct", "least_direct_gap_eV": 1.83, "band_gap_with_spin_orbit_eV": null}, "structure": {"cell": {"a": 3.903, "c": 7.093}, "sites": [["Gd", "1a", 0, 0, 0], ["Y", "1b", 0.5, 0.5, 0.4316], ["Se", "1a", 0, 0, 0.5698], ["Se", "1b", 0.5, 0.5, 0.8606], ["F", "2c", 0.5, 0, 0.2189]], "relaxed_in": "r²SCAN", "starting_structure": "a calculated one from the Open Quantum Materials Database"}, "ground_state": {"method": "r²SCAN", "program": "dft", "energy_above_hull_meV_per_atom": 20, "band_gap_eV": 1.45, "magnetic_order": "antiferromagnetic"}, "run_times": {"this_property": ["HSE06 single point with band energies (12 atoms, 32 k-points, bands at 1 k-point, spin-polarised): 55 s on 16 vCPUs (Intel Xeon).", "PBEsol+U single point (12 atoms, 12 k-points, spin-polarised): 14 s on 4 vCPUs (Intel Xeon).", "HSE06 single point (12 atoms, 32 k-points, spin-polarised): 54 s on 16 vCPUs (Intel Xeon).", "Together these used 30 vCPU-minutes."]}}